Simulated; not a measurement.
{"formula": "CeCuNpS4", "space_group": "P2_1/m", "property": "magnetic ground state among collinear orders", "method": {"name": "r²SCAN", "program": "dft", "known_error": "On compounds of Ce, Yb and the actinides in our tests, it told rightly whether a magnet has a net moment or is an antiferromagnet in 29 of 41, and gave moments to 30 of 43 that have no magnetic order."}, "notes": ["The moments are spins alone, and a site's is that within a sphere whose radius is about 0.4 of its atom's shortest bond.", "A label such as S3 counts that element's sites, in the structure's order.", "The values with spin–orbit coupling rest on a further run, with no atom moved and the spins started along c. All the others leave it out. A small change in Ce's spin doesn't show that the coupling matters little.", "r²SCAN leaves the 4f electron of trivalent Ce at the Fermi level, which can make an insulator a metal. A partly filled 4f shell has several states in r²SCAN, and a calculation can end in one that is up to 0.1 eV per atom above the lowest.", "A partly filled 5f shell has several states in r²SCAN, and a calculation can end in one that is up to 0.1 eV per atom above the lowest, with another gap and another ranking of the magnetic orders.", "The moments on neptunium are the spins alone, without the orbital moment, which opposes the spin and is usually as large or larger. The real moments on neptunium, and their order, may be quite different, or they may vanish.", "r²SCAN puts the filled 5f levels of neptunium too high and the empty ones too low, which can close a gap.", "r²SCAN can give a metal moments that are too large, or that the real one lacks, and can choose the wrong order.", "The moment on Ce is the spin alone, without the orbital moment, which opposes the spin and is usually larger."], "caution": "Some of these results are doubtful; see the notes after them.", "structure": {"cell": {"a": 6.677, "b": 5.772, "c": 8, "beta": 107.25}, "sites": [["Ce", "2e", 0.2683, 0.25, 0.0686], ["Cu", "2e", 0.7561, 0.25, 0.6884], ["Np", "2e", 0.2525, 0.25, 0.5646], ["S", "2e", 0.5723, 0.25, 0.4005], ["S", "2e", 0.57, 0.25, 0.8845], ["S", "4f", 0.0139, 0.5131, 0.7518]], "relaxed_in": "r²SCAN", "starting_structure": "a calculated one from the Alexandria database"}, "values": {"magnetic_order": "antiferromagnetic", "kind_of_order_is_decided_in_this_method": false, "net_moment_μB_per_formula_unit": 0.0, "site_moments_μB": {"Ce": [0.97, -0.97], "Np": [3.59, -3.59], "S3": [0.04, -0.04, 0.01, -0.01]}, "with_spin_orbit": {"sizes_of_spin_moments_μB": {"Ce": 0.96, "Np": 3.41}}, "without_it_on_the_same_k_points": {"sizes_of_spin_moments_μB": {"Ce": 0.97, "Np": 3.58}}, "list_of_orders_from_another_structure_or_filling": [{"order": "the ground state's order (spins opposed in half of the Np–Np pairs at 4.32 Å, all at 5.77 Å, none at 6.68 Å and none of the Ce–Np pairs at 4.00 Å)", "energy_meV_per_magnetic_atom": -81}, {"order": "spins opposed in half of the Np–Np pairs at 4.32 Å, all at 5.77 Å, all at 6.68 Å and half of the Ce–Np pairs at 4.00 Å", "energy_meV_per_magnetic_atom": -77}, {"order": "spins opposed in half of the Np–Np pairs at 4.32 Å, all at 5.77 Å, none at 6.68 Å and half of the Ce–Np pairs at 4.00 Å", "energy_meV_per_magnetic_atom": -65}, {"order": "Ce opposed to Np (spins opposed in none of the Np–Np pairs at 4.32 Å, none at 5.77 Å, none at 6.68 Å and all of the Ce–Np pairs at 4.00 Å)", "energy_meV_per_magnetic_atom": -32}, {"order": "spins opposed in all of the Np–Np pairs at 4.32 Å, none at 5.77 Å, all at 6.68 Å and half of the Ce–Np pairs at 4.00 Å", "energy_meV_per_magnetic_atom": -22}, {"order": "parallel spins", "energy_meV_per_magnetic_atom": 0}]}, "ground_state": {"method": "r²SCAN", "program": "dft", "energy_above_hull_meV_per_atom": 58}, "notes_on_the_results": {"notes": ["By their coarse meshes of k-points, the list's energies can be several meV off.", "The runs in the list of orders had another structure, spin state or filling of the orbitals than the ground state, so their energies don't measure the coupling of its spins.", "The magnetic order is undecided, since the lowest states are too close to rank with confidence. One of them has a net moment of 4.8 μB per formula unit, and the values are for another. Np spins are opposed in half of the Np–Np pairs at 4.32 Å and in half at 4.73 Å. Ce spins are opposed in half of the Ce–Ce pairs at 4.48 Å and in half at 4.60 Å. The spins form (010) layers 2.9 Å apart, two up and two down.", "This is the lowest state found from 36 collinear starts. The list's distances and energies, per Ce or Np atom, are from rougher runs with fewer k-points, on one structure close to the final one. With the two compared states relaxed and with the full k-points, this state lies 0.2 meV per Ce or Np atom below parallel spins. The list leaves out further states, from −4.5 up.", "Parallel spins gain 100 meV per Ce or Np atom by a distortion that changes the crystal's symmetry, to which an opposed order led, and the comparison allows for that. Much of that gain may come from another filling of the f orbitals, and not from the atoms' moves.", "In its magnetic order, a distortion strains the crystal by up to 0.3% and shifts atoms by up to 0.02 Å, which is averaged out in the structure that is given. Before that averaging, Np has 8 S at 2.80 to 3.11 Å.", "Spin–orbit coupling takes the ground state's density of states at the Fermi level from 0.31 to 0.17 per eV per atom."]}}